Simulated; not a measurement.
{"formula": "Mg2B2O5", "space_group": "P-1", "property": "effective masses", "method": {"name": "r²SCAN without spin–orbit coupling or phonons, as the bare bands' conductivity masses, averaged over each edge's carriers at 300 K", "program": "The DFT code and BoltzTraP2 26.3.1"}, "notes": ["A carrier's mass is the harmonic mean over directions.", "The distance to the next band is the least at one k-point, among the states within 0.1 eV of the edge.", "Values are capped at 50 mₑ. A heavier mass is only rough, and the interpolation's noise can make it far too light.", "Coordinates of k are in the reciprocal axes of the conventional cell.", "The remaining notes are on the crystal's structure and ground state.", "The gap in r²SCAN is typically 20 to 30% too narrow, by our tests."], "caution": "Some of these results are doubtful; see the notes after them.", "values": {"electron_mass_mₑ": 0.49, "electron_masses_by_direction_mₑ": {"at 18° from the normal to the bc plane": 0.38, "at 36° from c": 0.53, "at 32° from the normal to the ac plane": 0.6}, "electron_density_of_states_mass_mₑ": 0.49, "effective_density_of_conduction_states_at_300_K_per_cm3": 8.6e+18, "conduction_bottom_at": "Γ", "distance_to_the_next_conduction_band_eV": 1.26, "hole_mass_mₑ": 5.1, "hole_masses_by_direction_mₑ": {"at 34° from the normal to the ac plane": 3.2, "at 38° from c": 3.9, "at 22° from the normal to the bc plane": "over 50"}, "hole_density_of_states_mass_mₑ": 9.4, "effective_density_of_valence_states_at_300_K_per_cm3": 7.2e+20, "valence_top_at": "near k = (0.3, −0.16, 0.19)", "distance_to_the_next_valence_band_eV": 0.16}, "structure": {"cell": {"a": 3.111, "b": 6.161, "c": 9.203, "alpha": 104.43, "beta": 90.28, "gamma": 92.09}, "sites": [["Mg", "2i", 0.2314, 0.2098, 0.3543], ["Mg", "2i", 0.2655, 0.6271, 0.8973], ["B", "2i", 0.1642, 0.1205, 0.8308], ["B", "2i", 0.1996, 0.6817, 0.3569], ["O", "2i", 0.0631, 0.8618, 0.3001], ["O", "2i", 0.2356, 0.3042, 0.9466], ["O", "2i", 0.2419, 0.4776, 0.2583], ["O", "2i", 0.2706, 0.7248, 0.5053], ["O", "2i", 0.277, 0.9069, 0.8197]], "relaxed_in": "r²SCAN", "starting_structure": "a measured one from the Crystallography Open Database"}, "ground_state": {"method": "r²SCAN", "program": "dft", "energy_above_hull_meV_per_atom": 0, "magnetic_order": "none"}, "notes_on_the_results": {"notes": ["Holes, whose edge lies at a point near k = (0.3, −0.16, 0.19): 3.21 mₑ at 34° from the normal to the ac plane, 3.88 at 38° from c and 57 at 22° from the normal to the bc plane, with a harmonic mean of 5.11. Their density-of-states mass, with all bands and valleys, is 9.40 mₑ. At the edge's own wavevector, the next band lies 0.47 eV lower. Among the states within 0.1 eV of the edge, that vertical distance falls to about 0.16 eV."], "on_the_method": {"known_error": "We have no test on bands as narrow as its holes', whose masses depend strongly on the functional, and whose real carriers often hop as small polarons, while in our tests the electrons' masses of 12 semiconductors were 8% off HSE06's."}}, "run_times": {"this_property": ["r²SCAN single point with band energies, 5 runs (18 atoms, 60 k-points): from 7 s (bands at 170 k-points) to 16 s (bands at 303 k-points) on 16 vCPUs (AMD EPYC), summing to 54 s.", "r²SCAN single point with band energies (18 atoms, 60 k-points, bands at 1 k-point): 6 s on 4 vCPUs (AMD EPYC).", "BoltzTraP2, band interpolation and Boltzmann transport (18 atoms, 4 bands, 697 irreducible k-points): 14 s on 4 vCPUs (Intel Xeon).", "Together these used 16 vCPU-minutes."]}}